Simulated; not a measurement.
{"formula": "LiTlUS3", "space_group": "Cmcm", "property": "electric field gradients and quadrupole couplings", "method": {"name": "r²SCAN", "program": "dft", "known_error": "In our tests on 74 crystals, none a known magnet or with a U, 83 quadrupole couplings lay typically 10% from the measured ones, but small ones can be far off, and in four salts with nearly degenerate d orbitals Fe's Mössbauer splittings were mostly 1.6 to 3 times too large."}, "notes": ["The gradients are for atoms at rest. Vzz is the tensor's principal value of largest size. A coupling is the size of eQVzz/h, for the isotope's tabulated quadrupole moment Q (Stone, IAEA, INDC(NDS)-0833, 2021). A site's number counts its element's sites in the structure's order.", "Spin–orbit coupling is left out, which can move the gradients at and beside Tl and U. In our tests it moved some heavy elements' by next to nothing, and Bi's in Bi₂Se₃ by over half.", "We haven't compared a gradient at Tl with measurement, so the known error doesn't cover it.", "The gradients are those of the magnetic state, whose order, uneven filling of the orbitals or slight distortion can give a site a gradient or an asymmetry that the structure's symmetry forbids. Where it makes a site's atoms differ, the largest is given. An NQR line leaves out the hyperfine field of that order, which would split it.", "The remaining notes are on the crystal's structure and ground state.", "A partly filled 5f shell has several states in r²SCAN, and a calculation can end in one that is up to 0.1 eV per atom above the lowest, with another gap and another ranking of the magnetic orders.", "The ground state's moments on uranium are the spins alone, without the orbital moments that spin–orbit coupling brings. The real moments on uranium, and their order, may be quite different, or they may vanish.", "r²SCAN puts the filled 5f levels of uranium too high and the empty ones too low, so the real gap may be much wider than r²SCAN's.", "With spin–orbit coupling a gap in r²SCAN is usually too narrow, so it needn't be nearer the real one than the gap without.", "r²SCAN can choose the wrong magnetic order, or give one to a crystal that really has none."], "caution": "The crystal's structure or ground state is in some doubt; see the notes after the results.", "structure": {"cell": {"a": 4.107, "b": 13.621, "c": 10.648}, "sites": [["Li", "4c", 0, 0.4531, 0.25], ["Tl", "4c", 0, 0.7295, 0.25], ["U", "4a", 0, 0, 0], ["S", "4c", 0, 0.051, 0.25], ["S", "8f", 0, 0.3756, 0.0484]], "relaxed_in": "r²SCAN", "starting_structure": "a calculated one from the Open Quantum Materials Database"}, "values": {"sites": {"Li": {"Vzz_1e21_V_per_m2": -0.081, "asymmetry": 0.56, "Vzz_axis": "along c", "isotope": "7Li", "quadrupole_coupling_size_MHz": 0.078, "highest_NQR_line_MHz": 0.041}, "Tl": {"Vzz_1e21_V_per_m2": -4.16, "asymmetry": 0.67}, "U": {"Vzz_1e21_V_per_m2": null}, "S1": {"Vzz_1e21_V_per_m2": -1.28, "asymmetry": 0.5, "isotope": "33S", "quadrupole_coupling_size_MHz": 2.15, "highest_NQR_line_MHz": 1.12}, "S2": {"Vzz_1e21_V_per_m2": 1.37, "asymmetry": 0.71, "isotope": "33S", "quadrupole_coupling_size_MHz": 2.3, "highest_NQR_line_MHz": 1.24}}}, "ground_state": {"method": "r²SCAN", "program": "dft", "energy_above_hull_meV_per_atom": 10, "magnetic_order": "ferromagnetic", "kind_of_order_is_decided_in_this_method": false}, "notes_on_the_results": {"notes": ["In 10²¹ V/m², Vzz comes out as −16.4 (asymmetry 0.71) at U. That isn't given as a value, since the f shell may be partly filled, and this calculation can't be relied on for which of its orbitals are filled.", "The remaining notes are on the crystal's structure and ground state.", "The magnetic order is undecided, since an order that lay near or below parallel spins in rougher runs has no final run on this structure.", "A distortion to a lower symmetry shifts atoms by up to 0.02 Å, which is averaged out in the structure that is given."]}, "run_times": {"this_property": ["r²SCAN single point with electric field gradients (24 atoms, 144 k-points, spin-polarised): 11 min on 32 vCPUs (Intel Xeon)."]}}